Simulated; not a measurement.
{"formula": "MoS2", "space_group": "R3m", "property": "point defect", "of": {"defect": "Ta on Mo's site"}, "method": {"name": "HSE06 supercell at one k-point, with the atoms relaxed from where r²SCAN+rVV10 left them after a search in PBEsol, and corrected for its size, with r²SCAN+rVV10's changes of energy in a larger supercell of 96 atoms", "program": "VASP 6.6.1, with our DFT code for the band gap and the permittivities, our DFT code for the step to the valence-band top and the gap's change on relaxing, and pydefect 0.10.1 for the correction", "known_error": "Only two deep acceptors' levels were checked, which were 0.06 and 0.13 eV deeper than measured; those tests had no larger supercell and no relaxation in the hybrid. Any check of this hybrid's levels against measurement, here or in the notes, used r²SCAN's step from the supercell's highest filled level to the valence-band top. None was repeated with the hybrid's own step, which is used here. That step is calculated in our DFT code, and is taken to be the same in VASP."}, "notes": ["Charges from +1 to −1 were calculated, in a supercell of 48 atoms whose images lie 9.6 Å apart. There, at one mean-value k-point, away from Γ, VASP relaxed ten defect structures with PBEsol, and then, with r²SCAN+rVV10, the best at each charge that the defect held. A relaxation stops, often at its first step in the second functional, once it is predicted to gain under 4 meV more in the first or 8 meV in the second, and that gain is counted. One that runs out of steps may have up to 50 meV left. The size correction (after Kumagai and Oba) uses a static permittivity of 5.9 to 15.0 by axis.", "Where Ta has a partly filled d or f shell, its levels are less sure, since its starting structures and spins are r²SCAN's, and a hybrid too can misplace such a shell.", "Only the nearest neighbours are listed, so longer bonds may be left out.", "A shallow level's depth isn't the hybrid's own, since the model takes its mass and permittivity from the study in r²SCAN."], "caution": "The crystal's structure or ground state is in some doubt; see the notes after the results.", "values": {"host_band_gap_eV": 1.28, "stable_charges": [0, -1], "transition_levels": [{"charges": "0/-1", "above_valence_band_eV": 0.08, "below_conduction_band_eV": 1.2, "kind": "shallow acceptor"}]}, "structure": {"cell": {"a": 3.175, "c": 18.582}, "sites": [["Mo", "3a", 0, 0, 0], ["S", "3a", 0, 0, 0.2497], ["S", "3a", 0, 0, 0.417]], "relaxed_in": "r²SCAN+rVV10", "starting_structure": "a measured one from the Crystallography Open Database"}, "ground_state": {"method": "r²SCAN+rVV10", "program": "our DFT code", "energy_above_hull_meV_per_atom": 0, "magnetic_order": "none"}, "notes_on_the_results": {"notes": ["VASP then relaxed the perfect cell and three of the defect's structures in HSE06, on the same lattice but without dispersion forces. The perfect cell's atoms moved by up to 0.02 Å, which gained 0.16 eV, and the defect's structures were given the same moves beforehand. The valence-band top is the perfect cell's highest level, moved by HSE06's own step from its k-point to the true top. The gap of 1.28 eV is HSE06's by our DFT code on r²SCAN's structure, less the 0.14 eV by which relaxing narrowed it in the crystal's own cell. The step from the perfect cell's highest filled level to the valence-band top is 0.59 eV, by two HSE06 runs in our DFT code: the relaxed perfect supercell at its one k-point, and the crystal's own cell on a k-mesh, with its atoms given that part of the supercell's moves which keeps the crystal's symmetry. Having only one k-point shifts that level, usually downwards through the exact exchange, and counting the step from it cancels that error.", "With r²SCAN+rVV10, VASP also relaxed the states that are stable or nearly so in a larger supercell, of 96 atoms whose images lie 12.7 Å apart, and corrected them likewise. That changed their energies by −0.16 eV at 0 and +0.09 eV at −1. HSE06 wasn't run in that cell, and its energies at those charges are given the same changes.", "As the Fermi level rises through the gap, the defect's charge goes from 0 to −1. (0/−1) is shallow: no deeper state of its hole was found, and a hydrogen-like model with a calculated band mass of 0.74 free-electron masses binds it by roughly 0.083 eV. No positive state was found to be stable in the gap (though the crossing (+1/−1) lies only 0.28 eV inside the valence band).", "Counting from the valence-band top, the study from r²SCAN+rVV10's energies, in HSE06's gap of 1.42 eV on r²SCAN's structure, has (0/−1) shallow, about 0.083 eV from the valence-band top by a hydrogen-like model.", "At a charge of −1, it has 6 S at 2.43 Å, where Mo had 6 S at 2.39 Å.", "The defect's own relaxation in HSE06 gained 0.00 eV at +1, 0.00 eV at 0 and 0.00 eV at −1.", "The remaining notes are on the crystal's structure and ground state.", "At its size, the gap in r²SCAN+rVV10 is typically 20 to 40% too narrow, by our tests, and can be under half the real one."]}, "run_times": {"this_property": ["Our DFT code, r²SCAN single point, 2 runs (3 atoms): 2 s (196 k-points) and 3 s (722 k-points) on 4 vCPUs (AMD EPYC).", "Our DFT code, r²SCAN single point with band energies, 3 runs (3 atoms): from 6 s (196 k-points, bands at 38 k-points) to 9 s (196 k-points, bands at 151 k-points) on 4 vCPUs (AMD EPYC), summing to 23 s.", "Our DFT code, HSE06 single point with band energies (3 atoms, 432 k-points, bands at 2 k-points): 18 s on 16 vCPUs (AMD EPYC).", "Our DFT code, r²SCAN DFPT Γ-point phonons, permittivity and Born charges with their ground state (3 atoms, 338 k-points, further k-points of its own for the field's response): 28 s on 4 vCPUs (AMD EPYC).", "pydefect, finite-size charge corrections, 13 runs: 2 to 3 s each on 4 vCPUs, summing to 27 s.", "Our DFT code, HSE06 single point of the perfect supercell for the step to the valence-band top (48 atoms, 1 k-point): 14 s on 16 vCPUs (Intel Xeon).", "Our DFT code, HSE06 single point with band edges, on the relaxed atoms, for the step to the valence-band top (3 atoms, 324 k-points): 12 s on 16 vCPUs (Intel Xeon).", "Our DFT code, HSE06 single point with band edges for the step to the valence-band top (3 atoms, 324 k-points): 8 s on 16 vCPUs (Intel Xeon).", "Its runs, timed or not, include those on the perfect crystal, and the semilocal search for the defect's structures."]}}